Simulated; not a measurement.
{"material": "amorphous SiO₂/largely crystalline HfO₂ with an oxide layer of 50% Nb and 50% P", "family": "dipole layers between amorphous silica and largely crystalline hafnia", "design": {"dopant": "P", "codopant": "Nb", "share": 50}, "added_cations_1e14_per_cm2": {"Nb": 3.63, "P": 3.63}, "method": "Learned potentials made this structure. NEP89 quenched the two films, and PET-MAD relaxed them, and then, with every mass set to 25 u, melted the middle of the stack at 5000 K, held it at 3200 K for 4.5 ps, cooled it to 1400 K in 9 ps and then to 100 K, and relaxed it. r²SCAN at 500 eV (PAW, Γ point, dipole correction) then relaxed it for up to 12 steps, towards 0.12 eV/Å. Atoms tagged 0 stayed where the potentials put them, and those tagged 2 moved as one body. The undoped stacks' and crystalline oxides' values were calculated beforehand in the DFT code, with the same PAW files. A threshold shift is the vacuum step of a blank, which is the same stack with a layer of HfO₂, less this stack's. In trials with P alone, no chain of bonds joined the silica to the hafnia in 3 of 16 cells. The shift of such a cell is that of two separate faces with the oxide between them, and not of a bonded gate stack.", "check_against_measurements": "This method missed its check: for six elements, differences between mean shifts were 0.32 V off, where 0.25 was allowed and predicting no change gives 0.44. That supports a large change's direction, and not its size. The other quantities are unchecked. No measured shift was compared for Nb. No measured shift was compared for P.", "limits": "There is no silicon channel, gate metal or fixed charge, and the layer was put at the interface by hand. The potentials have no explicit long-range electrostatics. PET-MAD's energies favour large dipoles more than r²SCAN's do, so it probably exaggerates differences between layers. The slab's free faces can set its gap. The melt's height is fixed by an assumed volume for each oxide, which the added thickness mostly repeats.", "note": "This is one small glass. Its step scatters from glass to glass by 0.6 to 1.2 V, depending on the layer, so only the mean of many is a prediction. A state's shares are as the DFT code divides it among the atoms, and another division would give other shares.", "zero_of_the_shifts": "The blank only adds HfO₂ to HfO₂, which should shift nothing, yet its vacuum step lies 0.26 ± 0.05 V from that of the stack with no layer, for an unknown cause. So the zero of these shifts is unsure by about that much, and those from the blank were mostly more negative than the measured ones.", "threshold_shift_of_all_cells_V": {"mean": -0.368, "standard_error": 0.099, "cells": 125, "mean_from_the_stack_with_no_layer": -0.098}, "r2SCAN": {"vacuum_step_hafnia_less_silica_eV": -0.198, "slab_gap_eV": 2.25, "highest_filled_state_shares": {"O": 0.96, "Si": 0.0, "Hf": 0.04, "P": 0.0, "Nb": 0.0}, "lowest_empty_state_shares": {"O": 0.32, "Si": 0.0, "Hf": 0.03, "P": 0.01, "Nb": 0.64}, "threshold_shift_V": -1.141, "largest_force_left_eV_per_angstrom": 0.161, "dopants": {"Nb": {"effective_coordination_number": 4.9, "oxygen_bond_angstrom": 1.925, "share_of_its_oxygens_on_Si": 0.3, "share_of_its_oxygens_on_Hf": 0.45}, "P": {"effective_coordination_number": 3.93, "oxygen_bond_angstrom": 1.534, "share_of_its_oxygens_on_Si": 0.31, "share_of_its_oxygens_on_Hf": 0.31}}, "Si_O_Si_bridges": 42, "oxygens_on_one_Si": 12, "O_O_bonds": 0}, "structure_from_the_learned_potentials": {"cell_angstrom": [10.5, 10.5, 30.0], "elements": "O Si O O O O Si O O O Si O O O Si O O Si O Si O Si O O O Si O Si Si O Si Si O O O O Si O O O O O Si O O O O O Si Si Si Si O O O O O O O O Si O O Si Si Si O O Si O Si O Hf O O O Hf Hf Hf O O O Hf Hf O O O Hf Hf O O Hf O O O O Hf O O Hf Hf Hf O O O O O O Hf O Hf O O O O O Hf O Hf Hf O Hf O Hf O O O O O O Hf O Hf O O O O O Hf Hf O O O O P Nb P O P Nb O P O O O O O O O O Nb O O O O O O Nb O O O O", "tags": "1010111101100101101110101000101111011100001000010010101001000001011011002222222111221221121211111221122211222111212121212121212122112212121112111111111111111111111111111111", "positions_angstrom": [[5.197, 2.801, 10.687], [9.276, 6.598, 8.746], [2.583, 9.069, 13.127], [2.996, 5.014, 5.029], [8.126, 1.503, 11.117], [9.944, 7.757, 11.681], [5.774, 7.922, 12.803], [10.293, 0.624, 12.616], [1.563, 6.036, 6.76], [8.482, 6.596, 10.167], [9.374, 1.223, 13.826], [9.256, 2.443, 7.314], [2.486, 1.594, 8.754], [8.062, 0.255, 14.106], [8.118, 1.306, 7.203], [8.263, 9.513, 10.281], [2.038, 7.236, 11.47], [5.619, 5.34, 8.3], [3.596, 0.802, 11.027], [2.751, 0.356, 9.758], [2.144, 1.36, 13.18], [3.418, 9.474, 7.283], [9.35, 3.624, 10.581], [8.483, 7.932, 8.228], [5.826, 6.773, 13.947], [4.455, 5.193, 5.732], [5.246, 6.572, 5.37], [1.819, 4.564, 6.097], [5.018, 1.372, 11.433], [4.248, 5.209, 7.39], [1.15, 1.12, 11.879], [0.411, 3.732, 10.232], [4.892, 4.931, 12.358], [0.695, 5.292, 10.656], [0.328, 7.123, 8.693], [7.164, 7.952, 12.016], [7.588, 9.938, 15.428], [1.132, 2.616, 11.158], [0.644, 3.569, 8.601], [4.739, 2.2, 7.446], [10.146, 8.079, 6.318], [4.772, 8.794, 6.707], [8.445, 8.035, 11.005], [6.522, 4.073, 7.781], [7.016, 1.912, 6.169], [3.622, 9.763, 8.886], [6.17, 6.789, 7.828], [6.0, 0.252, 10.759], [5.922, 2.996, 6.69], [5.887, 7.631, 6.455], [7.462, 0.464, 10.096], [8.675, 8.676, 6.802], [10.146, 1.245, 15.247], [8.685, 10.321, 6.851], [8.923, 2.693, 13.218], [0.257, 4.085, 5.994], [2.465, 3.141, 6.618], [5.432, 9.258, 13.696], [2.119, 8.528, 7.136], [7.323, 1.287, 8.617], [10.026, 3.853, 7.447], [3.101, 0.407, 6.55], [5.366, 3.873, 5.43], [5.696, 4.263, 11.162], [0.922, 7.451, 7.199], [8.391, 2.975, 11.697], [7.184, 4.026, 11.748], [9.201, 5.213, 7.847], [0.564, 6.556, 11.656], [5.536, 5.271, 9.894], [3.167, 1.871, 7.298], [7.318, 8.254, 5.964], [9.749, 2.52, 23.441], [8.394, 9.524, 24.902], [3.144, 6.02, 24.912], [8.394, 6.02, 24.903], [9.762, 6.019, 23.434], [7.092, 4.267, 24.541], [9.762, 9.521, 23.433], [6.097, 6.72, 17.086], [4.275, 8.215, 15.765], [3.892, 5.279, 16.021], [1.847, 7.77, 24.542], [7.099, 7.77, 24.533], [8.772, 4.324, 19.17], [8.336, 0.784, 22.951], [5.944, 2.522, 24.97], [8.639, 0.579, 20.781], [6.684, 5.377, 18.565], [3.086, 4.262, 22.96], [4.285, 2.641, 21.298], [1.839, 0.772, 24.549], [9.473, 2.419, 21.283], [4.637, 9.729, 21.246], [6.24, 4.313, 20.207], [4.494, 5.292, 18.68], [3.994, 3.04, 17.646], [0.692, 2.52, 24.971], [5.615, 4.268, 23.157], [5.376, 7.957, 20.615], [0.063, 5.468, 19.761], [4.51, 6.02, 23.439], [0.366, 4.268, 23.158], [5.954, 6.025, 24.961], [2.143, 7.332, 17.71], [7.003, 1.821, 20.643], [3.098, 7.772, 22.957], [5.614, 0.774, 23.157], [4.497, 2.522, 23.448], [1.76, 5.342, 20.599], [5.123, 1.074, 20.494], [4.532, 6.217, 21.297], [5.955, 9.519, 24.963], [9.757, 9.474, 21.318], [5.624, 7.772, 23.145], [7.255, 9.383, 20.603], [7.092, 0.773, 24.54], [4.56, 8.118, 18.919], [4.509, 9.522, 23.441], [4.055, 6.897, 17.435], [3.135, 2.523, 24.93], [0.362, 7.587, 17.316], [8.336, 4.261, 22.952], [7.93, 3.723, 20.955], [0.702, 6.024, 24.965], [8.22, 5.498, 16.945], [3.143, 9.523, 24.913], [7.068, 6.917, 19.876], [0.366, 0.774, 23.158], [3.084, 0.784, 22.962], [3.583, 4.514, 20.57], [9.997, 7.384, 19.211], [1.841, 4.267, 24.548], [8.386, 2.522, 24.92], [0.277, 5.366, 17.706], [0.376, 7.771, 23.148], [4.686, 1.465, 18.651], [8.349, 7.772, 22.948], [8.645, 7.877, 20.795], [7.224, 6.538, 15.445], [0.424, 9.578, 17.084], [0.702, 9.518, 24.964], [9.474, 0.6, 18.976], [10.421, 2.571, 17.525], [4.792, 9.47, 15.129], [4.257, 5.232, 14.174], [2.993, 7.788, 12.571], [10.408, 4.495, 15.175], [10.177, 5.854, 14.446], [9.617, 4.09, 16.908], [3.735, 0.028, 15.098], [6.515, 3.323, 15.906], [8.241, 0.077, 16.754], [7.938, 8.375, 15.344], [9.325, 5.904, 21.293], [4.429, 7.757, 11.876], [5.532, 2.261, 15.508], [2.776, 3.433, 19.054], [3.276, 3.714, 13.908], [8.714, 5.964, 14.105], [9.96, 0.656, 17.164], [4.975, 1.588, 13.031], [2.945, 2.322, 16.109], [6.073, 3.712, 17.362], [8.016, 3.011, 16.038], [6.012, 10.05, 15.884], [0.143, 6.975, 15.372], [3.512, 1.844, 14.345], [3.07, 6.638, 13.642], [6.31, 4.565, 14.982], [0.503, 5.834, 13.148], [1.37, 0.071, 10.615]]}, "structure_after_r2SCAN": {"cell_angstrom": [10.5, 10.5, 30.0], "elements": "O Si O O O O Si O O O Si O O O Si O O Si O Si O Si O O O Si O Si Si O Si Si O O O O Si O O O O O Si O O O O O Si Si Si Si O O O O O O O O Si O O Si Si Si O O Si O Si O Hf O O O Hf Hf Hf O O O Hf Hf O O O Hf Hf O O Hf O O O O Hf O O Hf Hf Hf O O O O O O Hf O Hf O O O O O Hf O Hf Hf O Hf O Hf O O O O O O Hf O Hf O O O O O Hf Hf O O O O P Nb P O P Nb O P O O O O O O O O Nb O O O O O O Nb O O O O", "tags": "1010111101100101101110101000101111011100001000010010101001000001011011002222222111221221121211111221122211222111212121212121212122112212121112111111111111111111111111111111", "positions_angstrom": [[5.054, 2.972, 10.706], [9.276, 6.598, 8.746], [2.922, 9.284, 13.115], [2.996, 5.014, 5.029], [8.802, 1.768, 10.686], [10.312, 7.874, 11.461], [6.13, 8.226, 12.806], [10.471, 0.791, 12.62], [1.563, 6.036, 6.76], [8.586, 6.706, 10.214], [9.574, 1.496, 13.778], [9.256, 2.443, 7.314], [2.486, 1.594, 8.754], [8.263, 0.591, 14.126], [8.118, 1.306, 7.203], [8.542, 9.663, 10.225], [2.439, 7.474, 11.402], [5.619, 5.34, 8.3], [3.972, 0.711, 10.943], [2.909, 0.412, 9.796], [2.341, 1.607, 13.166], [3.418, 9.474, 7.283], [9.671, 4.158, 10.754], [8.483, 7.932, 8.228], [6.162, 7.07, 13.936], [4.455, 5.193, 5.732], [5.246, 6.572, 5.37], [1.819, 4.564, 6.097], [5.207, 1.551, 11.478], [4.248, 5.209, 7.39], [1.324, 1.295, 11.908], [0.669, 3.93, 10.217], [5.291, 5.125, 12.419], [1.245, 5.439, 10.52], [0.328, 7.123, 8.693], [7.546, 8.241, 12.067], [7.95, 10.214, 15.449], [1.305, 2.746, 11.115], [0.644, 3.569, 8.601], [4.739, 2.2, 7.446], [10.146, 8.079, 6.318], [4.772, 8.794, 6.707], [8.751, 8.184, 10.967], [6.522, 4.073, 7.781], [7.016, 1.912, 6.169], [3.622, 9.763, 8.886], [6.17, 6.789, 7.828], [6.505, 0.661, 11.067], [5.922, 2.996, 6.69], [5.887, 7.631, 6.455], [7.799, 0.648, 10.105], [8.675, 8.676, 6.802], [10.445, 1.595, 15.122], [8.685, 10.321, 6.851], [9.067, 2.884, 13.076], [0.257, 4.085, 5.994], [2.465, 3.141, 6.618], [5.785, 9.581, 13.669], [2.119, 8.528, 7.136], [7.323, 1.287, 8.617], [10.026, 3.853, 7.447], [3.101, 0.407, 6.55], [5.366, 3.873, 5.43], [5.783, 4.354, 11.125], [0.922, 7.451, 7.199], [8.684, 3.156, 11.523], [7.297, 3.917, 11.419], [9.201, 5.213, 7.847], [0.99, 6.718, 11.502], [5.53, 5.363, 9.882], [3.167, 1.871, 7.298], [7.318, 8.254, 5.964], [10.473, 3.031, 23.295], [9.118, 10.034, 24.756], [3.868, 6.53, 24.766], [9.118, 6.53, 24.757], [10.486, 6.529, 23.289], [7.817, 4.778, 24.395], [10.486, 10.032, 23.287], [6.559, 7.132, 16.926], [4.602, 8.515, 15.681], [4.341, 5.482, 16.081], [2.571, 8.28, 24.396], [7.823, 8.281, 24.387], [9.538, 4.722, 18.992], [9.06, 1.294, 22.806], [6.668, 3.032, 24.824], [9.308, 1.078, 20.662], [7.228, 5.874, 18.458], [3.81, 4.773, 22.815], [5.0, 3.154, 21.158], [2.564, 1.282, 24.403], [10.188, 2.904, 21.139], [5.331, 10.23, 21.121], [6.994, 4.827, 20.114], [5.118, 5.83, 18.692], [4.468, 3.436, 17.515], [1.416, 3.031, 24.825], [6.339, 4.778, 23.011], [6.023, 8.465, 20.478], [0.78, 5.994, 19.581], [5.234, 6.531, 23.293], [1.09, 4.778, 23.012], [6.678, 6.536, 24.815], [2.633, 7.696, 17.651], [7.698, 2.329, 20.473], [3.822, 8.283, 22.811], [6.338, 1.285, 23.011], [5.222, 3.032, 23.302], [2.438, 5.953, 20.486], [5.814, 1.574, 20.37], [5.234, 6.707, 21.173], [6.679, 10.029, 24.817], [10.433, 9.956, 21.162], [6.349, 8.282, 22.999], [7.926, 9.886, 20.482], [7.817, 1.283, 24.394], [5.138, 8.63, 18.799], [5.233, 10.032, 23.295], [4.576, 7.34, 17.441], [3.86, 3.034, 24.784], [0.9, 8.004, 17.098], [9.061, 4.772, 22.807], [8.688, 4.241, 20.814], [1.427, 6.534, 24.82], [8.704, 5.892, 16.832], [3.867, 10.034, 24.767], [7.702, 7.455, 19.69], [1.09, 1.285, 23.012], [3.809, 1.294, 22.816], [4.214, 5.017, 20.504], [10.587, 7.858, 18.999], [2.565, 4.778, 24.402], [9.11, 3.032, 24.775], [0.865, 5.78, 17.516], [1.101, 8.281, 23.002], [5.24, 1.929, 18.57], [9.073, 8.283, 22.802], [9.309, 8.381, 20.635], [7.687, 6.83, 15.31], [1.002, 9.984, 16.863], [1.426, 10.028, 24.818], [10.07, 1.049, 18.825], [10.987, 2.91, 17.287], [5.156, 9.78, 15.104], [4.657, 5.491, 14.224], [3.359, 8.018, 12.544], [10.807, 4.824, 15.097], [10.623, 6.145, 14.321], [10.129, 4.468, 16.939], [4.106, 0.346, 15.1], [6.964, 3.669, 15.912], [8.714, 0.288, 16.74], [8.344, 8.683, 15.214], [10.009, 6.368, 21.1], [4.804, 8.034, 11.861], [5.915, 2.637, 15.576], [3.357, 3.959, 18.974], [3.598, 4.011, 13.934], [9.165, 6.304, 13.955], [10.444, 0.993, 17.006], [5.145, 1.837, 13.06], [3.276, 2.599, 16.121], [6.545, 4.155, 17.343], [8.454, 3.338, 16.035], [6.374, 10.293, 15.912], [0.635, 7.307, 15.175], [3.702, 2.129, 14.34], [3.456, 6.862, 13.604], [6.747, 4.873, 14.924], [0.923, 6.032, 13.003], [1.6, 0.181, 10.738]]}, "run_times": ["melt and quench of 2 cells with the learned potential PET-MAD, 64 runs (172 atoms): 2,159 to 6,848 s each on 4 vCPUs (AMD EPYC, Intel Xeon).", "r²SCAN relaxation, 127 runs (172 atoms): 137 to 785 s each on 16 vCPUs (AMD EPYC, Intel Xeon).", "HSE06 single point, 4 runs (172 atoms): 536 to 922 s each on 16 vCPUs (AMD EPYC, Intel Xeon)."]}